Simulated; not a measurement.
{"property": "XPS core-level shifts at a defect", "host": "rutile SnO₂", "formula": "SnO2", "space_group": "P4_2/mnm", "defect": "Sc on a site of Sn", "symbol": "Sc_Sn(-1)", "charge": -1, "series": ["Core-level shifts of the host's atoms around a guest on a site of Sn in rutile SnO₂"], "method": "Every value is calculated by DFT, and not measured, in the plane-wave PAW program VASP 6.6.1. The cell has 120 sites, on a lattice from r²SCAN in our DFT code, with one mean-value k-point, a cutoff of 410 eV and the PAW files O, Sc_sv and Sn_d. The start is the lowest state of this charge in an earlier search of many sites, shapes and spins, in r²SCAN and HSE06. Its relaxation is in the meta-GGA r²SCAN, as a closed shell. That state's bonds, charges and core levels are used to choose at most three atoms, within 5.5 Å of the defect. On that structure, r²SCAN, the screened hybrid HSE06 and the GGA PBEsol give each one's binding energy as the difference of two total energies (ΔSCF), without and with a whole core hole. Its electron leaves the cell, the valence electrons relax, and the atoms and the other core electrons are held. The hole has no spin, and there is no spin–orbit coupling. Such an energy holds a constant of the PAW file, so only its shift is given, from a reference in the same supercell. Our own code aligns each cell with the perfect one by its far atoms' core levels, and takes out the potential of a charged defect's images, as Kumagai and Oba's point charges (Phys. Rev. B 89, 195205) in the crystal's calculated static permittivity. Bader charges are from critic2, with the smooth valence density summed in the whole density's basins, so they can differ from all-electron ones. The warm-ups start from neutral atoms' density, which in a charged cell draws a harmless warning from VASP's mixer (BRMIX).", "definitions": "A positive shift is to a higher binding energy. It's that between two peaks of one sample, with one Fermi level, in the limit of few defects. A defect that moves the Fermi level also moves all the peaks together, which isn't counted. A charged defect's own potential is counted, with no screening by free carriers or by a nearby defect of the other sign. The initial-state part is from the Kohn–Sham core level in the ground state, and the screening part is the rest, which is negative where the electrons screen the hole better than at the reference. The final state is the one that an SCF with a closed shell reached, and there are no satellites, widths or intensities. Few atoms lie beside a dilute defect, so a shift doesn't show that its peak could be seen. A small v is a vacancy.", "lab_check": "This method missed its lab check, whose mark was a mean miss of 25%. On 36 shifts of a host's atom with one or two known bonds changed, r²SCAN's mean miss was 0.63 eV, or 56% of the measured shifts' mean size (59% in HSE06 and 52% in PBEsol). Of the 34 that were measured at 0.3 eV or more, it gave 33 the right sign and 1 almost no shift, but it gave the smaller shift of Si–H in silicon the wrong sign. All are lines of O, C, Si, Ge or As, so no metal's line was checked, and none was measured at a lone defect in a bulk crystal. They are of the same bond at a surface, at an interface or in a film, where its strain, screening and charge differ. Our shift was too large in 13 of the 14 where our defect was charged (mostly O–H), and too small in 15 of the 22 where it was neutral. On 6 shifts between two forms of a guest, mostly in heavily doped or implanted samples, r²SCAN's mean miss was 2.55 eV (89%), with every sign right. Most of that miss is from two shifts in SiO₂ between forms of opposite charge, which it made about 2.5 times too large.", "known_error": "In our tests in r²SCAN, a cell about twice as large moved 35 shifts at 16 charged defects by a mean 0.02 eV (1.5% of their mean size) and at most 0.08, and 12 shifts at 6 neutral ones by a mean 0.04 eV (6%) and at most 0.15, at a deep defect in silicon. A cutoff of 600 eV with harder PAW files for the light elements moved 20 shifts by a mean 0.01 eV (0.7%). Like atoms' core levels in the perfect cells differ by up to 0.04 eV, and mostly by under 0.01, so a shift of under 0.1 eV means little. Searching 47 defects again, with three times the random moves, found a state that was over 0.1 eV lower at 5 of their 154 stable charges (3%), all in oxides.", "notes": ["Sc's own line isn't given, as this defect is the reference for Sc's other forms in this crystal."], "lines": [{"line": "O 1s", "atom": "O4", "which": "the O whose bonds the defect changes most, or one of several such, which is on or near a site of its own, 2.1 Å from the nearest part of the defect", "neighbours_in_r²SCAN": "2 Sn at 2.02 to 2.04 Å and 1 Sc at 2.10 Å", "Bader_charge_in_r²SCAN_e": -1.31, "against": "the line of O in the perfect crystal", "shift_eV": {"r²SCAN": -0.88, "HSE06": -0.88, "PBEsol": -0.83}, "agreement_between_methods": "The three methods agree on the sign. They span 0.05 eV, or 6% of their mean size.", "parts_in_r²SCAN_eV": {"initial_state": -0.93, "screening": 0.05}, "alignment_and_images_included_in_r²SCAN_eV": -0.4, "reference_sites_in_r²SCAN": [{"neighbours": "3 Sn at 2.06 to 2.07 Å", "Bader_charge_e": -1.29}]}, {"line": "Sn 3d", "atom": "Sn8", "which": "of the Sn at and around the defect, the one with the largest initial-state shift, which is on or near a site of its own, 3.2 Å from the nearest part of the defect", "neighbours_in_r²SCAN": "6 O at 2.04 to 2.08 Å", "Bader_charge_in_r²SCAN_e": 2.57, "against": "the line of Sn in the perfect crystal", "shift_eV": {"r²SCAN": -0.49, "HSE06": -0.49, "PBEsol": -0.46}, "agreement_between_methods": "The three methods agree on the sign. They span 0.03 eV, or 6% of their mean size.", "parts_in_r²SCAN_eV": {"initial_state": -0.49, "screening": 0.0}, "alignment_and_images_included_in_r²SCAN_eV": -0.39, "reference_sites_in_r²SCAN": [{"neighbours": "6 O at 2.06 to 2.07 Å", "Bader_charge_e": 2.58}]}], "structure_in_r²SCAN": {"shape": "One Sc lies on a 6-fold site of Sn, with 6 O at 2.09 to 2.10 Å.", "largest_force_eV_per_Å": 0.02, "triplet_above_the_closed_shell_at_this_structure_and_k_point_eV": 2.66, "nearest_and_most_shifted_atoms": {"columns": "atom, x, y and z (Å from the defect's middle), Bader charge (e), and initial-state shift (eV; O 1s and Sn 3d) from its own site in the perfect crystal, or for one of the defect's own atoms from its reference", "rows": ["Sc1 0.000 0.000 0.000 +2.14 –", "O2 -1.482 -1.478 0.000 -1.29 -0.85", "O3 1.482 1.478 0.000 -1.29 -0.85", "O4 -0.934 0.937 -1.636 -1.31 -0.93", "O5 -0.934 0.937 1.636 -1.31 -0.93", "O6 0.935 -0.937 -1.635 -1.31 -0.93", "O7 0.935 -0.936 1.636 -1.31 -0.93", "Sn8 0.001 0.000 -3.183 +2.57 -0.49", "Sn9 0.001 0.000 3.184 +2.57 -0.49", "O10 -1.457 3.311 0.000 -1.29 -0.33", "O11 1.458 -3.311 0.000 -1.29 -0.33", "O12 -3.311 1.461 0.000 -1.29 -0.33", "O13 3.312 -1.461 0.000 -1.29 -0.33", "Sn14 -2.360 2.362 -1.605 +2.57 -0.37", "Sn15 -2.360 2.362 1.606 +2.57 -0.37", "Sn16 2.361 -2.362 -1.605 +2.57 -0.37"]}, "primitive_cell_Å": ["0.0000 0.0000 3.2007", "4.7596 0.0000 0.0000", "0.0000 4.7596 0.0000"], "supercell_matrix": [[-2, 2, -1], [2, -1, -2], [-2, -2, 1]], "nearest_image_Å": 12.4}, "run_times": ["r²SCAN relaxation in VASP, with core levels and a triplet's single point (120 atoms): 345 s on 16 vCPUs (AMD EPYC).", "r²SCAN relaxation of the perfect cell in VASP, with core levels (120 atoms): 275 s on 16 vCPUs (AMD EPYC).", "r²SCAN single point in VASP, and its Bader charges in critic2, 2 runs (120 atoms): 145 to 169 s each on 16 vCPUs (AMD EPYC).", "r²SCAN single points without a core hole and with each, in VASP, from a semilocal warm-up, 3 runs (120 atoms): 376 to 545 s each on 16 vCPUs (AMD EPYC).", "HSE06 single point without a core hole, in VASP, from a semilocal warm-up, 2 runs (120 atoms): 693 to 832 s each on 16 vCPUs (AMD EPYC).", "HSE06 single point with a core hole, in VASP, from a semilocal warm-up, 4 runs (120 atoms): 626 to 1,626 s each on 16 vCPUs (AMD EPYC).", "PBEsol single points without a core hole and with each, in VASP, from a semilocal warm-up, 3 runs (120 atoms): 220 to 427 s each on 16 vCPUs (AMD EPYC).", "PBEsol single point without a core hole, in VASP, from a semilocal warm-up (120 atoms): 95 s on 16 vCPUs (Intel Xeon)."]}